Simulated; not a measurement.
{"formula": "Ba3AgPuS6", "space_group": "R-3c", "property": "relaxed structure and formation energy", "method": {"name": "r²SCAN+rVV10", "program": "dft", "known_error": "On compounds of Pa to Cm in our tests, with or without rVV10, it missed over 50 measured formation enthalpies by 0.07 to 0.08 eV per atom and 147 volumes by 2.2% on average."}, "notes": ["A learned potential took the relaxation's first steps, and DFT finished it. No distortion of lower symmetry was looked for, except any that an order of spins or orbitals brings, so the crystal may be unstable against one.", "The values with spin–orbit coupling rest on a further run, with no atom moved and the spins started along c. All the others leave it out. With Pa to Cm we haven't tested the coupling's effect on the formation energy against measurement, and it can differ much between functionals and between programs.", "The hull is built from a list of measured and predicted phases of these elements, in the same method. Most of those were relaxed by a learned potential and then loosely by DFT, which in a few left the potential's cell as it was.", "In our tests the cohesive energies of 22 transition metals missed by 0.4 eV per atom on average, and a compound carries its elements' errors in proportion.", "In our tests the cohesive energies of Th to Cm missed by up to 1 eV per atom.", "The density takes Pu's mass number as 244.", "Our list of phases has no other structure of this formula, so none was compared.", "A partly filled 5f shell has several states in r²SCAN, and a calculation can end in one that is up to 0.1 eV per atom above the lowest, with another gap and another ranking of the magnetic orders.", "The moments on plutonium are the spins alone, without the orbital moment, which opposes the spin and is usually as large or larger. The real moments on plutonium, and their order, may be quite different, or they may vanish.", "Plutonium has no stable isotope, so this crystal is radioactive.", "r²SCAN+rVV10 can choose the wrong magnetic order, or give one to a crystal that really has none."], "values": {"formation_energy_eV_per_atom": -1.85, "energy_above_hull_meV_per_atom": 41, "cohesive_energy_eV_per_atom": 4.76, "band_gap_eV": 0.62, "gap_is_direct": true, "least_direct_gap_eV": 0.62, "density_g_per_cm3": 5.36, "volume_Å3_per_atom": 26.94, "magnetic_order": "antiferromagnetic", "kind_of_order_is_decided_in_this_method": true, "net_moment_μB_per_formula_unit": 0.0, "formation_energy_with_spin_orbit_eV_per_atom": -1.872, "band_gap_with_spin_orbit_eV": 0.66, "dimensions_of_bonding": 3, "is_polar": false, "nearest_neighbours_Å": {"Pu–S": 2.6, "Ag–S": 2.86, "Ba–S": 3.15}, "neighbours": {"Ag": "6 S at 2.86 Å [distorted AgS₆ trigonal prism]", "Ba": "8 S at 3.15 to 3.39 Å", "Pu": "6 S at 2.60 Å [PuS₆ octahedron]", "S": "1 Pu at 2.60 Å, 1 Ag at 2.86 Å and 4 Ba at 3.15 to 3.39 Å"}, "shortest_distances_of_other_pairs_Å": {"Ag–Pu": 3.46}, "lowest_mixture_of_other_formulas": [{"formula": "Ba4PuS6", "space_group": "R-3c", "share_of_atoms": 0.571, "formation_energy_eV_per_atom": -2.31, "structure_is_by_analogy": true}, {"formula": "Ba2PuS6", "space_group": "P4_2/nmc", "share_of_atoms": 0.204, "formation_energy_eV_per_atom": -1.782, "structure_is_by_analogy": true}, {"formula": "BaAg8S5", "space_group": "P2_1/m", "share_of_atoms": 0.159, "formation_energy_eV_per_atom": -0.47, "structure_is_from": "the Materials Project"}, {"formula": "BaPu2S5", "space_group": "P2_1/c", "share_of_atoms": 0.065, "formation_energy_eV_per_atom": -2.024, "structure_is_by_analogy": true}], "energy_above_that_mixture_meV_per_atom": 41}, "structure": {"cell": {"a": 12.175, "c": 13.848}, "sites": [["Ag", "6a", 0, 0, 0.25], ["Ba", "18e", 0.3744, 0, 0.25], ["Pu", "6b", 0, 0, 0], ["S", "36f", 0.0262, 0.1844, 0.3895]], "relaxed_in": "r²SCAN+rVV10", "before_relaxation": {"source": "a guess, made by putting other elements into another crystal's structure, and relaxing or resizing it with learned potentials", "space_group": "R-3c", "cell": {"a": 12.266, "c": 13.97}, "sites": [["Ag", "6a", 0, 0, 0.25], ["Ba", "18e", 0.3709, 0, 0.25], ["Pu", "6b", 0, 0, 0], ["S", "36f", 0.0255, 0.1841, 0.3904]]}}, "notes_on_the_results": {"notes": ["Through its 6 S, Ag shares faces with 2 Pu, edges with 9 Ba, and corners with 6 Ba. Through its 8 S, Ba shares faces with 4 Ba and 2 Pu, edges with 3 Ag and 4 Ba, and corners with 2 Ag, 4 Ba and 2 Pu. Through its 6 S, Pu shares faces with 2 Ag and 6 Ba, and corners with 6 Ba.", "The formation energy is relative to fcc Ag, bcc Ba, distorted δ-Pu (not its usual form, antiferromagnetic in r²SCAN+rVV10, unlike the real metal) and orthorhombic S₈.", "The relaxed crystal is itself among the listed phases, one built by analogy with a form of Ba₃AgUS₆.", "The band gap is direct, at a point near k = (0.02, 0.02, 0.89). The conduction bands are as low at the zone-boundary point k = (0, 1, 0.5), to within 0.01 eV. r²SCAN puts the filled 5f levels of plutonium too high and the empty ones too low, so the real gap may be much wider than r²SCAN's. Here k is in the reciprocal axes of the conventional cell.", "Spin–orbit coupling changes the gap by at most a third, and on average narrows the direct gaps by under a third of the least one, so the bands are taken not to be inverted by it."]}, "run_times": {"relaxation_and_ground_state": ["The learned potential PET-OMat, first guess at the structure, which DFT may not use (22 atoms): 8 s on 4 vCPUs (AMD EPYC).", "r²SCAN+rVV10 single point, 13 runs (spin-polarised): from 40 s (22 atoms, 3×3×3 k-mesh) to 29 min (44 atoms, 32 k-points, light settings) on 16 vCPUs, summing to 1.8 h.", "r²SCAN+rVV10 relaxation (22 atoms, 54 k-points, spin-polarised, 4 steps): 3.5 min on 16 vCPUs (Intel Xeon).", "r²SCAN+rVV10 single point, with its SCF unconverged (44 atoms, 32 k-points, spin-polarised, light settings): 9.6 min on 16 vCPUs (Intel Xeon).", "r²SCAN+rVV10 single point with band energies, 4 runs (22 atoms, spin-polarised): from 69 s (80 k-points, bands at 56 k-points) to 2.5 min (80 k-points, bands at 36 k-points) on 16 vCPUs, summing to 6.8 min.", "r²SCAN+rVV10+SOC single point with band energies, 2 runs (22 atoms, 3×3×3 k-mesh): 7.3 min (bands at 13 k-points) and 32 min (with a search for the band edges over many further k-points) on 16 vCPUs (Intel Xeon).", "Together these used 45 vCPU-hours."]}}